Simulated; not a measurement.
{"formula": "SiC", "space_group": "R3m", "property": "electric field gradients and quadrupole couplings", "method": {"name": "r²SCAN", "program": "dft", "known_error": "In our tests on 74 crystals, 83 quadrupole couplings of various elements lay typically 10% from the measured ones, and within 25% four times in five, though small ones can be far off."}, "notes": ["The gradients are for atoms at rest. Vzz is the tensor's principal value of largest size. A site's number counts its element's sites in the structure's order.", "The remaining notes are on the crystal's structure and ground state.", "The gap in r²SCAN is typically 20 to 30% too narrow, by our tests."], "caution": "The crystal's structure or ground state is in some doubt; see the notes after the results.", "structure": {"cell": {"a": 3.078, "c": 128.413}, "sites": [["Si", "3a", 0, 0, 0], ["Si", "3a", 0, 0, 0.0392], ["Si", "3a", 0, 0, 0.0785], ["Si", "3a", 0, 0, 0.1569], ["Si", "3a", 0, 0, 0.1961], ["Si", "3a", 0, 0, 0.2745], ["Si", "3a", 0, 0, 0.3137], ["Si", "3a", 0, 0, 0.3922], ["Si", "3a", 0, 0, 0.451], ["Si", "3a", 0, 0, 0.5098], ["Si", "3a", 0, 0, 0.5686], ["Si", "3a", 0, 0, 0.6275], ["Si", "3a", 0, 0, 0.6863], ["Si", "3a", 0, 0, 0.7647], ["Si", "3a", 0, 0, 0.804], ["Si", "3a", 0, 0, 0.8824], ["Si", "3a", 0, 0, 0.9216], ["C", "3a", 0, 0, 0.0147], ["C", "3a", 0, 0, 0.0539], ["C", "3a", 0, 0, 0.0932], ["C", "3a", 0, 0, 0.1716], ["C", "3a", 0, 0, 0.2108], ["C", "3a", 0, 0, 0.2892], ["C", "3a", 0, 0, 0.3285], ["C", "3a", 0, 0, 0.4069], ["C", "3a", 0, 0, 0.4658], ["C", "3a", 0, 0, 0.5246], ["C", "3a", 0, 0, 0.5834], ["C", "3a", 0, 0, 0.6422], ["C", "3a", 0, 0, 0.701], ["C", "3a", 0, 0, 0.7794], ["C", "3a", 0, 0, 0.8187], ["C", "3a", 0, 0, 0.8971], ["C", "3a", 0, 0, 0.9363]], "relaxed_in": "r²SCAN", "starting_structure": "a calculated one from the Materials Project"}, "values": {"sites": {"Si1": {"Vzz_1e21_V_per_m2": 0.2, "asymmetry": 0.0}, "Si2": {"Vzz_1e21_V_per_m2": 0.31, "asymmetry": 0.0}, "Si3": {"Vzz_1e21_V_per_m2": 0.27, "asymmetry": 0.0}, "Si4": {"Vzz_1e21_V_per_m2": 0.2, "asymmetry": 0.0}, "Si5": {"Vzz_1e21_V_per_m2": 0.28, "asymmetry": 0.0}, "Si6": {"Vzz_1e21_V_per_m2": 0.2, "asymmetry": 0.0}, "Si7": {"Vzz_1e21_V_per_m2": 0.28, "asymmetry": 0.0}, "Si8": {"Vzz_1e21_V_per_m2": -0.06, "asymmetry": 0.0}, "Si9": {"Vzz_1e21_V_per_m2": -0.054, "asymmetry": 0.0}, "Si10": {"Vzz_1e21_V_per_m2": -0.054, "asymmetry": 0.0}, "Si11": {"Vzz_1e21_V_per_m2": -0.054, "asymmetry": 0.0}, "Si12": {"Vzz_1e21_V_per_m2": -0.054, "asymmetry": 0.0}, "Si13": {"Vzz_1e21_V_per_m2": -0.05, "asymmetry": 0.0}, "Si14": {"Vzz_1e21_V_per_m2": 0.2, "asymmetry": 0.0}, "Si15": {"Vzz_1e21_V_per_m2": 0.28, "asymmetry": 0.0}, "Si16": {"Vzz_1e21_V_per_m2": 0.2, "asymmetry": 0.0}, "Si17": {"Vzz_1e21_V_per_m2": 0.28, "asymmetry": 0.0}, "C1": {"Vzz_1e21_V_per_m2": 0.041, "asymmetry": 0.0, "Vzz_axis": "along c (towards a neighbouring Si)"}, "C2": {"Vzz_1e21_V_per_m2": 0.048, "asymmetry": 0.0, "Vzz_axis": "along c (towards a neighbouring Si)"}, "C3": {"Vzz_1e21_V_per_m2": 0.012, "asymmetry": 0.0, "Vzz_axis": "along c (towards a neighbouring Si)"}, "C4": {"Vzz_1e21_V_per_m2": 0.043, "asymmetry": 0.0, "Vzz_axis": "along c (towards a neighbouring Si)"}, "C5": {"Vzz_1e21_V_per_m2": 0.014, "asymmetry": 0.0, "Vzz_axis": "along c (towards a neighbouring Si)"}, "C6": {"Vzz_1e21_V_per_m2": 0.043, "asymmetry": 0.0, "Vzz_axis": "along c (towards a neighbouring Si)"}, "C7": {"Vzz_1e21_V_per_m2": 0.014, "asymmetry": 0.0, "Vzz_axis": "along c (towards a neighbouring Si)"}, "C8": {"Vzz_1e21_V_per_m2": 0.2, "asymmetry": 0.0, "Vzz_axis": "along c (towards a neighbouring Si)"}, "C9": {"Vzz_1e21_V_per_m2": 0.2, "asymmetry": 0.0, "Vzz_axis": "along c (towards a neighbouring Si)"}, "C10": {"Vzz_1e21_V_per_m2": 0.2, "asymmetry": 0.0, "Vzz_axis": "along c (towards a neighbouring Si)"}, "C11": {"Vzz_1e21_V_per_m2": 0.2, "asymmetry": 0.0, "Vzz_axis": "along c (towards a neighbouring Si)"}, "C12": {"Vzz_1e21_V_per_m2": 0.2, "asymmetry": 0.0, "Vzz_axis": "along c (towards a neighbouring Si)"}, "C13": {"Vzz_1e21_V_per_m2": 0.2, "asymmetry": 0.0, "Vzz_axis": "along c (towards a neighbouring Si)"}, "C14": {"Vzz_1e21_V_per_m2": 0.043, "asymmetry": 0.0, "Vzz_axis": "along c (towards a neighbouring Si)"}, "C15": {"Vzz_1e21_V_per_m2": 0.014, "asymmetry": 0.0, "Vzz_axis": "along c (towards a neighbouring Si)"}, "C16": {"Vzz_1e21_V_per_m2": 0.043, "asymmetry": 0.0, "Vzz_axis": "along c (towards a neighbouring Si)"}, "C17": {"Vzz_1e21_V_per_m2": 0.014, "asymmetry": 0.0, "Vzz_axis": "along c (towards a neighbouring Si)"}}}, "ground_state": {"method": "r²SCAN", "program": "dft", "energy_above_hull_meV_per_atom": 0, "magnetic_order": "none"}, "notes_on_the_results": {"notes": ["By Löwdin's projections, C13's p orbital along the axis of Vzz holds 1.27 electrons, and the two across it 1.29 each on average; C8's p orbital along the axis of Vzz holds 1.27 electrons, and the two across it 1.29 each on average; C9's p orbital along the axis of Vzz holds 1.27 electrons, and the two across it 1.29 each on average. These counts move charge from anions to cations, so they compare only between sites with like neighbours, and to about 0.03 electron. In our tests an imbalance of under 0.2 electron followed the gradient poorly.", "The remaining notes are on the crystal's structure and ground state.", "One structure of this formula that might lie lower, SiC (a second form in space group R3m, with 98 atoms in its primitive cell), went uncalculated, so the energy above the hull may be too low."]}, "run_times": {"this_property": ["r²SCAN single point with electric field gradients (34 atoms, 169 k-points): 11 s on 16 vCPUs (AMD EPYC).", "r²SCAN single point (34 atoms, 169 k-points): 16 s on 16 vCPUs (AMD EPYC).", "Together these used 7.2 vCPU-minutes."]}}